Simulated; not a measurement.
{"formula": "Ba2Gd(BO3)2Cl", "space_group": "P2_1/m", "property": "magnetic ground state among collinear orders", "method": {"name": "r²SCAN", "program": "dft", "known_error": "On compounds whose moments are Gd's in our tests, it told rightly whether a magnet has a net moment or is an antiferromagnet in 74 of 88, and gave a net moment to 14 of the 68 antiferromagnets. Its competing phases and elements may have used one too. Put on one zero, their energies agreed within 0.13 meV per atom in nine of ten, but about one magnetic run in fifty ended in another state."}, "notes": ["The moments are spins alone, and a site's is that within a sphere whose radius is about 0.4 of its atom's shortest bond.", "The gap in r²SCAN is typically 20 to 30% too narrow, by our tests."], "caution": "Some of these results are doubtful; see the notes after them.", "values": {"magnetic_order": "antiferromagnetic", "kind_of_order_is_decided_in_this_method": true, "net_moment_μB_per_formula_unit": 0.0, "site_moments_μB": {"Gd": [6.86, -6.86]}, "list_of_orders": [{"order": "the ground state's order (spins opposed in all of the Gd–Gd pairs at 3.79 Å, all at 5.76 Å, none at 6.48 Å and all at 10.13 Å)", "energy_meV_per_magnetic_atom": -0.9}, {"order": "spins opposed in all of the Gd–Gd pairs at 3.79 Å, all at 5.76 Å, none at 6.48 Å and none at 10.13 Å", "energy_meV_per_magnetic_atom": -0.9}, {"order": "spins opposed in all of the Gd–Gd pairs at 3.79 Å, none at 5.76 Å, all at 6.48 Å and all at 10.13 Å", "energy_meV_per_magnetic_atom": -0.8}, {"order": "spins opposed in all of the Gd–Gd pairs at 3.79 Å, none at 5.76 Å, all at 6.48 Å and none at 10.13 Å", "energy_meV_per_magnetic_atom": -0.8}, {"order": "parallel spins", "energy_meV_per_magnetic_atom": 0}]}, "structure": {"cell": {"a": 6.478, "b": 5.336, "c": 11.384, "beta": 95.91}, "sites": [["Ba", "2e", 0.0939, 0.25, 0.2084], ["Ba", "2e", 0.3413, 0.25, 0.5735], ["Gd", "2e", 0.3461, 0.25, 0.9114], ["B", "2e", 0.6249, 0.25, 0.2778], ["B", "2e", 0.7894, 0.25, 0.9246], ["O", "2e", 0.4748, 0.25, 0.3545], ["O", "2e", 0.9902, 0.25, 0.9023], ["O", "4f", 0.2893, 0.5292, 0.7584], ["O", "4f", 0.3227, 0.5306, 0.0673], ["Cl", "2e", 0.8497, 0.25, 0.5848]], "relaxed_in": "r²SCAN", "starting_structure": "a calculated one from the Materials Project"}, "ground_state": {"method": "r²SCAN", "program": "dft", "energy_above_hull_meV_per_atom": 0}, "notes_on_the_results": {"notes": ["By their coarse meshes of k-points, the list's energies can be several meV off.", "The lowest orders that were compared lie within 1 meV per magnetic atom of each other, so in this method the crystal would order only below about 10 K, if at all, unless other pairs of spins couple more strongly.", "Spins are opposed in all of the Gd–Gd pairs at 3.79 Å and in none at 5.34 Å. The spins form alternating (010) layers, 2.7 Å apart.", "This is the lowest state found from ten collinear starts. The list's distances and energies, per Gd, are from rougher runs with fewer k-points, on the structure relaxed from parallel spins. With the full k-points, and relaxed only where that promised a gain, this state lies 0.9 meV per Gd below parallel spins. Relaxing this order promised next to no gain, so its structure is the one to which the parallel start relaxed. The list leaves out further states, from −0.5 up."]}}